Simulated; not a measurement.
{"formula": "LaRhIrGe2", "space_group": "P4/nmm", "property": "optical response and colour of a metal", "method": {"name": "r²SCAN", "program": "dft", "known_error": "In our tests on 21 metals, its reflectance near 633 nm missed the measured one by 4 percentage points in the median, but by 19 to 28 in copper, TiN and AuAl₂, and in an earlier test by 38 in VN."}, "notes": ["The spectrum is that of independent particles, without local fields or spin–orbit coupling. The free electrons' damping isn't calculated, but taken as 0.1 eV. The transitions between bands are smeared by 0.1 eV, and their lifetimes, which would smooth peaks and dips, are left out.", "A reflectance is a flat surface's at normal incidence, and the colour is that of its mirror reflection in daylight. They and ε are means over polarisations. The film is free-standing and has that mean ε, and the sunlight is AM1.5G. The sphere is far smaller than the wavelength, and a value for a range is a mean over photon energy.", "r²SCAN misplaces the f levels of La, so the transitions from or to them are unreliable.", "The lowest plasmon is taken as the first energy at which ε₁ rises through zero with an ε₂ under 2, or under 5 if that zero is sharp. The strongest peak of energy loss can lie far higher. Over 8 eV ε₁ often grazes zero, so the plasmon can be many eV wide, and another zero could have counted. Its energy hasn't been tested against measurement."], "structure": {"origin_choice": 2, "cell": {"a": 4.312, "c": 10.061}, "sites": [["La", "2c", 0.25, 0.25, 0.2562], ["Rh", "2a", 0.75, 0.25, 0], ["Ir", "2c", 0.25, 0.25, 0.6274], ["Ge", "2b", 0.75, 0.25, 0.5], ["Ge", "2c", 0.25, 0.25, 0.8729]], "relaxed_in": "r²SCAN", "starting_structure": "a calculated one from the Open Quantum Materials Database"}, "values": {"unscreened_plasma_energy_of_free_electrons_eV": 3.85, "least_unscreened_plasma_energy_over_polarisations_eV": 2.14, "polarisation_of_plasmon_and_onset": "across c", "lowest_plasmon_eV": 15.73, "interband_onset_eV": null, "reflectance_percent": {"450 nm": 42, "550 nm": 48, "633 nm": 51, "650 nm": 53}, "permittivity_at_633_nm": {"ε1": -1.9, "ε2": 14}, "interband_ε2": {"0.5 eV": 38, "0.75 eV": 39, "1 eV": 48, "1.25 eV": 37, "1.5 eV": 23, "2 eV": 14, "3 eV": 12, "5 eV": 9.6}, "plasmonic_quality_−ε1/ε2_at_633_nm": 0.14, "colour_CIELAB": {"L*": 74, "a*": 2, "b*": 5, "C*": 6}, "sunlight_absorbed_by_an_opaque_piece_percent": 43, "daylight_through_a_10_nm_film_percent": 33, "width_of_hyperbolic_range_eV": 0.0, "absorption_of_a_small_sphere_in_water_um2_per_um3": {"400 to 700 nm": 19, "700 to 1350 nm": 5.3}, "mean_interband_ε2_from_800_to_2500_nm": 38}, "ground_state": {"method": "r²SCAN", "program": "dft", "energy_above_hull_meV_per_atom": 0, "magnetic_order": "none"}, "notes_on_the_results": {"notes": ["The free electrons' plasma energy is 3.85 eV (4.5 across c and 2.1 along c). The plasmon is given for light polarised across c, where the crystal conducts best. That polarisation's ε₁ first rises through zero at 2.34 eV, but with an ε₂ of 12 that is too damped to count as a plasmon. The lowest zero that is sharp, or has little loss, is the plasmon at 15.73 eV.", "Up to 8 eV, the mean ε₂ of the transitions between bands has local peaks of 49 at 1.0 eV and 9.9 at 4.9 eV. For light polarised across c, the ε₂ of the transitions between bands is already over 1 at 0.3 eV, the lowest energy that is looked at, so no onset is given. A clear window, in which it stays under 1 just above the plasmon, is looked for only where the plasmon lies under 5 eV.", "At 633 nm, depending on the polarisation, it reflects 49% across c and 55% along c, a contrast of 7 points by the unrounded values.", "The absorption of a small sphere of it in water has no strong, clear peak between 0.5 and 5 eV, but rises to 46 μm² per μm³ by 5 eV. The sphere's plasmon needs ε₁ near −3.5 and a small ε₂.", "From 5.01 eV to 5.88 eV, ε₁ is negative for one polarisation and positive for another, and that is the widest of several such stretches. But to count as hyperbolic it has to be larger in size than ε₂ in both, and no such range is 0.05 eV wide. Within that stretch it comes nearest at 5.48 eV, where ε is 2.3 + 7.0i across c and −2.3 + 7.1i along c."]}, "run_times": {"this_property": ["r²SCAN single point with independent-particle optics (10 atoms, 294 k-points, 147-point k-mesh for the optics, 175 bands, k·p interpolation between the k-points): 75 s on 4 vCPUs (AMD EPYC)."]}}